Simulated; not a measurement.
{"formula": "YNbO4", "space_group": "P2/c", "property": "infrared spectrum", "method": {"name": "r²SCAN, from the harmonic vibrations at Γ and the Born charges", "program": "dft", "known_error": "In our tests of r²SCAN on 200 measured infrared and Raman lines of 41 crystals, half of the frequencies were within 1.6% and nine in ten within 7%, soft ones worst, but no intensity was compared with a measurement."}, "notes": ["By symmetry, the optical modes are 8Ag + 10Bg, seen in Raman spectra alone; and 7Au + 8Bu, seen in infrared spectra alone.", "Only a few kinds of bond are examined in naming a mode's motion, so it may also stretch others.", "The lines are at their harmonic, transverse frequencies. Stability away from Γ wasn't calculated. Intensities are areas, averaged over directions and for a mole of the formula as it's written. A relative one has the largest as 100, and is null where symmetry forbids the line. Brackets give the direction of the field that is absorbed. Only the main shares of the kinetic energy are given.", "The remaining notes are on the crystal's structure and ground state.", "In a wide-gap oxide of Ti, V, Nb, Ta, Mo or W, the gap in r²SCAN is typically 0 to 15% below the measured edge of absorption, by our tests."], "values": {"infrared_active_lines": 15, "strongest_line_cm-1": 659, "its_intensity_km_per_mol": 1382, "total_intensity_km_per_mol": 6682, "highest_polar_longitudinal_frequency_cm-1": 842, "lines": [{"frequency_cm-1": 138, "symmetry": "Ag", "relative_intensity": null, "raman_active": true, "kinetic_energy": "Nb 43%, Y 29%, O 29%"}, {"frequency_cm-1": 145, "symmetry": "Bg", "relative_intensity": null, "raman_active": true, "kinetic_energy": "Nb 50%, Y 43%"}, {"frequency_cm-1": 164, "symmetry": "Bg", "relative_intensity": null, "raman_active": true, "kinetic_energy": "Y 81%"}, {"frequency_cm-1": 182, "symmetry": "Bg", "relative_intensity": null, "raman_active": true, "kinetic_energy": "Y 50%, O 38%"}, {"frequency_cm-1": 182, "symmetry": "Bu (⊥ b)", "relative_intensity": 9, "raman_active": false, "kinetic_energy": "O 81%"}, {"frequency_cm-1": 182, "symmetry": "Au (∥ b)", "relative_intensity": 3, "raman_active": false, "kinetic_energy": "Y 55%, Nb 36%"}, {"frequency_cm-1": 194, "symmetry": "Bu (⊥ b)", "relative_intensity": 3, "raman_active": false, "kinetic_energy": "Y 37%, Nb 36%, O 27%"}, {"frequency_cm-1": 200, "symmetry": "Ag", "relative_intensity": null, "raman_active": true, "kinetic_energy": "Y 53%, O 46%"}, {"frequency_cm-1": 206, "symmetry": "Bu (⊥ b)", "relative_intensity": 43, "raman_active": false, "kinetic_energy": "O 55%, Y 39%"}, {"frequency_cm-1": 208, "symmetry": "Bg", "relative_intensity": null, "raman_active": true, "kinetic_energy": "Nb 59%, O 37%"}, {"frequency_cm-1": 239, "symmetry": "Au (∥ b)", "relative_intensity": 22, "raman_active": false, "kinetic_energy": "O 91%"}, {"frequency_cm-1": 243, "symmetry": "Ag", "relative_intensity": null, "raman_active": true, "kinetic_energy": "O 87%"}, {"frequency_cm-1": 276, "symmetry": "Bu (⊥ b)", "relative_intensity": 31, "raman_active": false, "kinetic_energy": "O 78%, Y 20%"}, {"frequency_cm-1": 290, "symmetry": "Bu (⊥ b)", "relative_intensity": 15, "raman_active": false, "kinetic_energy": "O 57%, Nb 30%"}, {"frequency_cm-1": 306, "symmetry": "Ag", "relative_intensity": null, "raman_active": true, "kinetic_energy": "O 55%, Nb 35%"}, {"frequency_cm-1": 317, "symmetry": "Au (∥ b)", "relative_intensity": 1, "raman_active": false, "kinetic_energy": "O 97%"}, {"frequency_cm-1": 329, "symmetry": "Bg", "relative_intensity": null, "raman_active": true, "kinetic_energy": "Nb 42%, O 39%, Y 19%"}, {"frequency_cm-1": 364, "symmetry": "Bg", "relative_intensity": null, "raman_active": true, "kinetic_energy": "O 97%"}, {"frequency_cm-1": 392, "symmetry": "Au (∥ b)", "relative_intensity": 53, "raman_active": false, "kinetic_energy": "O 86%"}, {"frequency_cm-1": 397, "symmetry": "Ag", "relative_intensity": null, "raman_active": true, "kinetic_energy": "O 99%"}, {"frequency_cm-1": 411, "symmetry": "Bu (⊥ b)", "relative_intensity": 52, "raman_active": false, "kinetic_energy": "O 88%"}, {"frequency_cm-1": 417, "symmetry": "Bg", "relative_intensity": null, "raman_active": true, "kinetic_energy": "O 97%"}, {"frequency_cm-1": 482, "symmetry": "Ag", "relative_intensity": null, "raman_active": true, "kinetic_energy": "O 99%"}, {"frequency_cm-1": 485, "symmetry": "Bg", "relative_intensity": null, "raman_active": true, "kinetic_energy": "O 97%"}, {"frequency_cm-1": 535, "symmetry": "Au (∥ b)", "relative_intensity": 7, "raman_active": false, "kinetic_energy": "O 97%"}, {"frequency_cm-1": 546, "symmetry": "Bu (⊥ b)", "relative_intensity": 78, "raman_active": false, "kinetic_energy": "O 82%, Nb 17%", "motion": "stretches Nb–O"}, {"frequency_cm-1": 596, "symmetry": "Au (∥ b)", "relative_intensity": 54, "raman_active": false, "kinetic_energy": "O 93%", "motion": "stretches Nb–O"}, {"frequency_cm-1": 645, "symmetry": "Bg", "relative_intensity": null, "raman_active": true, "kinetic_energy": "O 95%", "motion": "stretches Nb–O"}, {"frequency_cm-1": 659, "symmetry": "Bu (⊥ b)", "relative_intensity": 100, "raman_active": false, "kinetic_energy": "O 79%, Nb 20%", "motion": "stretches Nb–O"}, {"frequency_cm-1": 661, "symmetry": "Ag", "relative_intensity": null, "raman_active": true, "kinetic_energy": "O 92%", "motion": "stretches Nb–O"}, {"frequency_cm-1": 692, "symmetry": "Bg", "relative_intensity": null, "raman_active": true, "kinetic_energy": "O 86%", "motion": "stretches Nb–O"}, {"frequency_cm-1": 779, "symmetry": "Au (∥ b)", "relative_intensity": 11, "raman_active": false, "kinetic_energy": "O 99%", "motion": "stretches Nb–O"}, {"frequency_cm-1": 805, "symmetry": "Ag", "relative_intensity": null, "raman_active": true, "kinetic_energy": "O 94%", "motion": "stretches Nb–O"}]}, "structure": {"cell": {"a": 5.106, "b": 5.43, "c": 5.313, "beta": 95.66}, "sites": [["Y", "2e", 0, 0.2408, 0.25], ["Nb", "2f", 0.5, 0.7039, 0.25], ["O", "4g", 0.2533, 0.0792, 0.5948], ["O", "4g", 0.2639, 0.4401, 0.9802]], "relaxed_in": "r²SCAN", "starting_structure": "a calculated one from the Alexandria database"}, "ground_state": {"method": "r²SCAN", "program": "dft", "energy_above_hull_meV_per_atom": 0, "magnetic_order": "none"}, "notes_on_the_results": {"notes": ["The Born charges, as means over directions and each element's atoms, are 4.23 for Y, 5.53 for Nb and −2.44 for O. A line's dipole needn't follow from the mean Born charges, since their principal values run from −4.15 to −1.24 for O."]}, "run_times": {"this_property": ["r²SCAN DFPT Γ-point phonons, permittivity and Born charges with their ground state (12 atoms, 72 k-points, further k-points of its own for the field's response): 20 s on 16 vCPUs (AMD EPYC)."]}}